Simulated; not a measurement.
{"formula": "Hf2Fe3Pt", "space_group": "P6_3/mmc", "property": "altermagnetism and spin splitting", "method": {"name": "r²SCAN", "program": "dft", "known_error": "Its classing of a given order agreed with a second analysis for all 137 antiferromagnets in our tests, so it is as sure as the calculated order and structure."}, "notes": ["The values leave out spin–orbit coupling.", "The remaining notes are on the crystal's structure and ground state.", "r²SCAN puts the magnetic metals Cr, Fe and Co too low in energy beside many of their compounds, so one that has been made can seem unstable, most of all where that element is among its competing phases.", "r²SCAN can give a metal moments that are too large, or that the real one lacks, and can choose the wrong order."], "structure": {"cell": {"a": 5.012, "c": 8.379}, "sites": [["Hf", "4f", "1/3", "2/3", 0.0646], ["Fe", "6h", 0.8255, 0.651, 0.25], ["Pt", "2a", 0, 0, 0]], "relaxed_in": "r²SCAN", "starting_structure": "a calculated one from the Alexandria database"}, "values": {"is_altermagnet": false, "largest_spin_moment_within_a_sphere_μB": 2.62, "best_other_order_less_best_altermagnet_meV_per_magnetic_atom": -316}, "ground_state": {"method": "r²SCAN", "program": "dft", "energy_above_hull_meV_per_atom": 84, "magnetic_order": "antiferromagnetic"}, "notes_on_the_results": {"notes": ["In the calculated order, spins are parallel out to 4.34 Å, and opposed in all of the Fe–Fe pairs at 4.46 Å and in none at 5.01 Å. The real crystal's pattern can be another.", "It isn't an altermagnet, since an inversion takes one spin's atoms to the other's, which makes the two spins' bands the same at every k-point. Of the orders that were searched, the best altermagnet lies 316 meV per Fe higher. That compares the best order of each sort on the structure and k-points of the search's rougher runs, and so leaves out what each gains by relaxing."]}}